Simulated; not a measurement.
{"series": "Responses to fields and strains: ZrO2 with 2n Sm on cation sites and n anion vacancies, in a cell of 32 formula units, stress-free", "what_changes": "the number n", "about": "These values are gathered from the members' own records, and the series may have further members that aren't given here. A pair of members is compared in the methods that have both. The methods disagree on it if two put it in opposite orders, each by more than any stated margin, and it's otherwise too close to tell if one is within that margin. Signs are counted likewise. A percentage is null where the mean size is within the margin. Agreement between methods doesn't show that they're right.", "quantities": [{"quantity": "the polar phase's mean static permittivity", "methods_and_checks": ["DFT, for one domain at 0 K, from structures that the learned potential PET-MAD proposed. Each functional has its own relaxations. Against measurements, the static permittivity of stress-free cells in r²SCAN+rVV10 had errors of −31 to +145% (8 values) in HfO2 and its alloys and −11 to +27% (6 values) in ZrO2 and its alloys."], "members": [{"member": "n = 0 (Zr32O64)", "r²SCAN+rVV10": 25.0, "r²SCAN": 25.8, "PBEsol": 26.4, "LDA": 24.5, "HSE06": 24.8}, {"member": "n = 1 (Zr30Sm2O63)", "r²SCAN+rVV10": 25.7, "r²SCAN": 26.5, "PBEsol": 26.9, "LDA": 25.3, "HSE06": 25.5}, {"member": "n = 2 (Zr28Sm4O62)", "note": "Its own record lists a doubt. Of two searches for the stress-free polar phase, before any neutral vacancy was added, the less distorted cell was kept, which lay 19% of the way to another phase or variant. The other, at 44%, was 23 meV per formula unit lower in r²SCAN+rVV10.", "r²SCAN+rVV10": 27.7, "r²SCAN": 27.7, "PBEsol": 28.7, "HSE06": 26.4}, {"member": "n = 3 (Zr26Sm6O61)", "note": "In every method the polar cell lies 41 to 43% of the way from the pure phase to the tetragonal phase, so its piezoelectric constants can be far from an undistorted one's. The polar phase's ions don't respond linearly to fields of ±1 MV/cm in r²SCAN+rVV10, so its linear values may hold only for much smaller ones.", "r²SCAN+rVV10": 30.5, "r²SCAN": 30.9, "PBEsol": 31.0, "HSE06": 29.9}], "agreement": {"margin": 0.3, "all methods": {"on_each_member's_sign": {"agree": 4, "disagree": 0}, "on_each_pair's_order": {"agree": 6, "disagree": 0}}, "r²SCAN against r²SCAN+rVV10": {"on_each_member's_sign": {"agree": 4, "disagree": 0}, "on_each_pair's_order": {"agree": 6, "disagree": 0}, "mean_difference": 0.5, "mean_absolute_difference_as_percent_of_the_mean_size": 1.8, "mean_absolute_difference_in_changes_between_members_as_percent_of_their_mean_size": 15.1}, "PBEsol against r²SCAN+rVV10": {"on_each_member's_sign": {"agree": 4, "disagree": 0}, "on_each_pair's_order": {"agree": 6, "disagree": 0}, "mean_absolute_difference_as_percent_of_the_mean_size": 3.8, "mean_absolute_difference_in_changes_between_members_as_percent_of_their_mean_size": 15.7}, "HSE06 against r²SCAN+rVV10": {"on_each_member's_sign": {"agree": 4, "disagree": 0}, "on_each_pair's_order": {"agree": 6, "disagree": 0}, "mean_difference": -0.575, "mean_absolute_difference_as_percent_of_the_mean_size": 2.1, "mean_absolute_difference_in_changes_between_members_as_percent_of_their_mean_size": 20.0}, "LDA against r²SCAN+rVV10": {"on_each_member's_sign": {"agree": 2, "disagree": 0}, "on_each_pair's_order": {"agree": 1, "disagree": 0}, "mean_difference": -0.45, "mean_absolute_difference_as_percent_of_the_mean_size": 1.8, "mean_absolute_difference_in_changes_between_members_as_percent_of_their_mean_size": 14.3}}}, {"quantity": "the polar phase's e33, in C/m²", "methods_and_checks": ["DFT, for one domain at 0 K, from structures that the learned potential PET-MAD proposed. Each functional has its own relaxations. Signs are for an axis along the polarisation, as counted from the fluorite structure. This quantity wasn't checked against measurements in HfO2 or ZrO2."], "members": [{"member": "n = 0 (Zr32O64)", "r²SCAN+rVV10": -1.66, "r²SCAN": -1.48, "PBEsol": -1.56, "LDA": -1.78, "HSE06": -1.41}, {"member": "n = 1 (Zr30Sm2O63)", "r²SCAN+rVV10": -1.69, "r²SCAN": -1.47, "PBEsol": -1.55, "LDA": -1.81, "HSE06": -1.36}, {"member": "n = 2 (Zr28Sm4O62)", "note": "Its own record lists a doubt. Of two searches for the stress-free polar phase, before any neutral vacancy was added, the less distorted cell was kept, which lay 19% of the way to another phase or variant. The other, at 44%, was 23 meV per formula unit lower in r²SCAN+rVV10.", "r²SCAN": -0.85, "PBEsol": -0.99, "HSE06": -0.78}, {"member": "n = 3 (Zr26Sm6O61)", "note": "In every method the polar cell lies 41 to 43% of the way from the pure phase to the tetragonal phase, so its piezoelectric constants can be far from an undistorted one's. The polar phase's ions don't respond linearly to fields of ±1 MV/cm in r²SCAN+rVV10, so its linear values may hold only for much smaller ones.", "r²SCAN": -0.05, "PBEsol": 0.11, "HSE06": -0.19}]}, {"quantity": "the polar phase's d33 with its plane clamped, in pm/V", "methods_and_checks": ["DFT, for one domain at 0 K, from structures that the learned potential PET-MAD proposed. Each functional has its own relaxations. Signs are for an axis along the polarisation, as counted from the fluorite structure. This quantity wasn't checked against measurements in HfO2 or ZrO2."], "members": [{"member": "n = 0 (Zr32O64)", "r²SCAN+rVV10": -4.43, "r²SCAN": -3.9, "PBEsol": -4.29, "LDA": -4.76, "HSE06": -3.56}, {"member": "n = 1 (Zr30Sm2O63)", "r²SCAN+rVV10": -4.79, "r²SCAN": -4.09, "PBEsol": -4.49, "LDA": -5.09, "HSE06": -3.62}, {"member": "n = 2 (Zr28Sm4O62)", "note": "Its own record lists a doubt. Of two searches for the stress-free polar phase, before any neutral vacancy was added, the less distorted cell was kept, which lay 19% of the way to another phase or variant. The other, at 44%, was 23 meV per formula unit lower in r²SCAN+rVV10.", "r²SCAN": -2.29, "PBEsol": -2.72, "HSE06": -2.03}, {"member": "n = 3 (Zr26Sm6O61)", "note": "In every method the polar cell lies 41 to 43% of the way from the pure phase to the tetragonal phase, so its piezoelectric constants can be far from an undistorted one's. The polar phase's ions don't respond linearly to fields of ±1 MV/cm in r²SCAN+rVV10, so its linear values may hold only for much smaller ones.", "r²SCAN": -0.13, "PBEsol": 0.3, "HSE06": -0.5}]}, {"quantity": "the tetragonal phase's mean static permittivity", "methods_and_checks": ["DFT, for one domain at 0 K, from structures that the learned potential PET-MAD proposed. Each functional has its own relaxations. Against measurements, the static permittivity of stress-free cells in r²SCAN+rVV10 had errors of −31 to +145% (8 values) in HfO2 and its alloys and −11 to +27% (6 values) in ZrO2 and its alloys."], "members": [{"member": "n = 0 (Zr32O64)", "r²SCAN+rVV10": 48.7, "r²SCAN": 56.8, "PBEsol": 51.5, "LDA": 40.2, "HSE06": 52.3}, {"member": "n = 1 (Zr30Sm2O63)", "r²SCAN+rVV10": 42.1, "r²SCAN": 48.6, "PBEsol": 44.1, "LDA": 36.0, "HSE06": 45.3}, {"member": "n = 2 (Zr28Sm4O62)", "note": "In r²SCAN, PBEsol and HSE06 the tetragonal cell has distorted with the cell's own period, and only 67 to 76% of the Hf and Zr that could have eight bonds keep them. That can halve its permittivity. In r²SCAN+rVV10 the tetragonal cell would deform if it were wholly free, so its permittivity is only that of a held cell. The other methods weren't tested for that.", "PBEsol": 38.0, "LDA": 36.9, "HSE06": 51.3}, {"member": "n = 3 (Zr26Sm6O61)", "note": "In r²SCAN+rVV10 it's nearer to the cubic phase than to the tetragonal one. In r²SCAN+rVV10, r²SCAN, PBEsol and HSE06 the tetragonal cell has distorted with the cell's own period, and only 43 to 74% of the Hf and Zr that could have eight bonds keep them. That can halve its permittivity. In r²SCAN+rVV10 the tetragonal cell would deform if it were wholly free, so its permittivity is only that of a held cell. The other methods weren't tested for that.", "PBEsol": 40.1, "LDA": 32.7, "HSE06": 33.0}]}, {"quantity": "the monoclinic phase's mean static permittivity", "methods_and_checks": ["DFT, for one domain at 0 K, from structures that the learned potential PET-MAD proposed. Each functional has its own relaxations. Against measurements, the static permittivity of stress-free cells in r²SCAN+rVV10 had errors of −31 to +145% (8 values) in HfO2 and its alloys and −11 to +27% (6 values) in ZrO2 and its alloys."], "members": [{"member": "n = 0 (Zr32O64)", "r²SCAN+rVV10": 19.8, "r²SCAN": 20.1, "PBEsol": 20.6, "LDA": 19.5, "HSE06": 19.2}, {"member": "n = 1 (Zr30Sm2O63)", "r²SCAN+rVV10": 19.6, "r²SCAN": 20.0, "PBEsol": 20.4, "LDA": 19.2, "HSE06": 19.3}, {"member": "n = 2 (Zr28Sm4O62)", "r²SCAN+rVV10": 19.8, "r²SCAN": 20.4, "PBEsol": 20.7, "LDA": 19.4, "HSE06": 19.6}, {"member": "n = 3 (Zr26Sm6O61)", "r²SCAN+rVV10": 19.5, "r²SCAN": 20.0, "PBEsol": 20.2, "LDA": 19.0, "HSE06": 19.2}], "agreement": {"margin": 0.2, "all methods": {"on_each_member's_sign": {"agree": 4, "disagree": 0}, "on_each_pair's_order": {"agree": 1, "disagree": 0, "too_close_to_tell": 5}}, "r²SCAN against r²SCAN+rVV10": {"on_each_member's_sign": {"agree": 4, "disagree": 0}, "on_each_pair's_order": {"agree": 1, "disagree": 0, "too_close_to_tell": 5}, "mean_difference": 0.45, "mean_absolute_difference_as_percent_of_the_mean_size": 2.3, "mean_absolute_difference_in_changes_between_members_as_percent_of_their_mean_size": null}, "PBEsol against r²SCAN+rVV10": {"on_each_member's_sign": {"agree": 4, "disagree": 0}, "on_each_pair's_order": {"agree": 2, "disagree": 0, "too_close_to_tell": 4}, "mean_difference": 0.8, "mean_absolute_difference_as_percent_of_the_mean_size": 4.1, "mean_absolute_difference_in_changes_between_members_as_percent_of_their_mean_size": null}, "LDA against r²SCAN+rVV10": {"on_each_member's_sign": {"agree": 4, "disagree": 0}, "on_each_pair's_order": {"agree": 2, "disagree": 0, "too_close_to_tell": 4}, "mean_difference": -0.4, "mean_absolute_difference_as_percent_of_the_mean_size": 2.0, "mean_absolute_difference_in_changes_between_members_as_percent_of_their_mean_size": null}, "HSE06 against r²SCAN+rVV10": {"on_each_member's_sign": {"agree": 4, "disagree": 0}, "on_each_pair's_order": {"agree": 1, "disagree": 0, "too_close_to_tell": 5}, "mean_difference": -0.35, "mean_absolute_difference_as_percent_of_the_mean_size": 1.8, "mean_absolute_difference_in_changes_between_members_as_percent_of_their_mean_size": null}}}]}